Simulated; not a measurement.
{"formula": "TiPt", "space_group": "Pmma", "property": "Raman spectrum", "method": {"name": "harmonic modes at Γ, from force constants by displacements in r²SCAN", "program": "The DFT code, with our own scripts for the modes and their symmetries", "known_error": "In our tests on 8 metals, half of 23 measured Raman lines were met within 2.1%, but three were 13 to 15% off."}, "notes": ["The lines' areas aren't calculated.", "Scattering by magnons is left out.", "The k-points can move a metal's low modes far: in our tests a denser mesh raised one by half in one metal, and made a large imaginary one real in another.", "Wavevectors q are in the reciprocal axes of the conventional cell.", "The values leave out spin–orbit coupling.", "The remaining notes are on the crystal's structure and ground state.", "A real form can lie above another if it is made at high pressure or temperature. DFT can also misrank two forms, as r²SCAN puts rutile above anatase, and hcp Co above bcc."], "caution": "Some of these results are doubtful; see the notes after them.", "structure": {"cell": {"a": 4.594, "b": 2.774, "c": 4.854}, "sites": [["Ti", "2e", 0.25, 0, 0.1992], ["Pt", "2f", 0.25, 0.5, 0.687]], "relaxed_in": "r²SCAN", "starting_structure": "a calculated one from the Materials Project"}, "values": {"lines_allowed_by_symmetry": 6, "strongest_line_cm-1": null, "strongest_line_percent_of_area": null, "strongest_line_efficiency_1e-9_per_cm_per_sr": null, "total_efficiency_1e-9_per_cm_per_sr": null, "lines": [{"frequency_cm-1": 67, "symmetry": "B3g", "kinetic_energy_and_motion": "Pt 76%, Ti 24%"}, {"frequency_cm-1": 88, "symmetry": "B2g", "kinetic_energy_and_motion": "Pt 87%"}, {"frequency_cm-1": 96, "symmetry": "B3g", "kinetic_energy_and_motion": "Ti 76%, Pt 24%"}, {"frequency_cm-1": 122, "symmetry": "Ag", "kinetic_energy_and_motion": "Pt 96%"}, {"frequency_cm-1": 233, "symmetry": "Ag", "kinetic_energy_and_motion": "Ti 96%"}, {"frequency_cm-1": 251, "symmetry": "B2g", "kinetic_energy_and_motion": "Ti 87%"}], "optical_modes_by_where_symmetry_allows_them": {"Raman": "2Ag + 2B2g + 2B3g", "infrared": "B1u + B2u + B3u"}}, "ground_state": {"method": "r²SCAN", "program": "dft", "energy_above_hull_meV_per_atom": 7, "magnetic_order": "antiferromagnetic", "kind_of_order_is_decided_in_this_method": false}, "notes_on_the_results": {"notes": ["In r²SCAN the crystal has no gap, so any laser would be in resonance.", "Its harmonic spectrum, by frozen waves, has a mode of 45i cm⁻¹ at q = (0, 0, 1/2), so the crystal may distort at 0 K, and all of this is for the undistorted structure. r²SCAN can invent an imaginary mode in a magnetic metal: in our test it gave a stable ferromagnet (hcp Co) a large one, in two programs.", "The remaining notes are on the crystal's structure and ground state.", "The crystal lies 7 meV per atom above another structure of this formula, one built by analogy in space group P2_1/m.", "The magnetic order is undecided, since the lowest states are too close to rank with confidence. DFT often gives a metal weak moments that the real one lacks, so this one's may not be real."]}, "run_times": {"this_property": ["r²SCAN finite-difference Γ-point phonons with their ground state (8 atoms, 728 k-points, spin-polarised): 6.6 min on 16 vCPUs (AMD EPYC)."]}}